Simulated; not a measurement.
{"formula": "BaLa2Cr2TiO9", "space_group": "Cmmm", "property": "band gap", "method": {"name": "HSE06, without phonons or spin–orbit coupling", "program": "dft", "known_error": "In our tests on 44 magnetic insulators of 3d metals, HSE06 missed the measured gap, mostly an edge of absorption, by 0.7 eV on average, and was usually too wide."}, "notes": ["Whether the gap is direct is judged in the zone of the magnetic cell, which is twice as large as the crystal's primitive cell and folds its bands.", "Excitations within a partly filled d shell can absorb light far below this gap.", "The remaining notes are on the crystal's structure and ground state.", "r²SCAN+U can choose the wrong magnetic order, or give one to a crystal that really has none."], "structure": {"cell": {"a": 5.571, "b": 16.546, "c": 3.916}, "sites": [["Ba", "2a", 0, 0, 0], ["La", "4i", 0, 0.329, 0], ["Cr", "4j", 0, 0.1672, 0.5], ["Ti", "2c", 0.5, 0, 0.5], ["O", "2b", 0.5, 0, 0], ["O", "4f", 0.25, 0.25, 0.5], ["O", "4i", 0, 0.1738, 0], ["O", "8q", 0.2375, 0.4135, 0.5]], "relaxed_in": "r²SCAN+U (U = 1 eV on Cr and 1.4 eV on Ti)", "starting_structure": "a calculated one from the Materials Project"}, "values": {"band_gap_eV": 3.48, "gap_type": "direct", "least_direct_gap_eV": 3.48, "sizes_of_the_largest_moments_within_atomic_spheres_μB": {"Cr": 2.38}}, "ground_state": {"method": "r²SCAN+U", "program": "dft", "energy_above_hull_meV_per_atom": 19, "band_gap_eV": 2.32, "magnetic_order": "antiferromagnetic"}, "run_times": {"this_property": ["HSE06 single point with band energies (30 atoms, 36 k-points, bands at 4 k-points, spin-polarised): 2.1 min on 16 vCPUs (AMD EPYC)."]}}